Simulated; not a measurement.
{"formula": "MgCuIn4", "space_group": "I4/mcm", "property": "electric field gradients and quadrupole couplings", "method": {"name": "r²SCAN", "program": "dft", "known_error": "In our tests on 74 crystals, 83 quadrupole couplings of various elements lay typically 10% from the measured ones, and within 25% four times in five, though small ones can be far off."}, "notes": ["Spin–orbit coupling is left out, which can move the gradients at and beside In. In our tests it moved some heavy elements' by next to nothing, and Bi's in Bi₂Se₃ by over half."], "caution": "Some of these results are doubtful; see the notes after them.", "values": {"sites": null}, "structure": {"cell": {"a": 6.86, "c": 11.276}, "sites": [["Mg", "4c", 0, 0, 0], ["Cu", "4a", 0, 0, 0.25], ["In", "16l", 0.1569, 0.6569, 0.1406]], "relaxed_in": "r²SCAN", "starting_structure": "a calculated one from the Alexandria database"}, "ground_state": {"method": "r²SCAN", "program": "dft", "energy_above_hull_meV_per_atom": 40, "magnetic_order": "none"}, "notes_on_the_results": {"notes": ["The gradients are for atoms at rest. Vzz is the tensor's principal value of largest size, in 10²¹ V/m², and η its asymmetry. C_Q is the size of eQVzz/h, for ⁶³Cu, which has spin 3/2 and Q = −220 mb (Stone, IAEA, INDC(NDS)-0833, 2021). None is given as a value, since a gradient at Cu didn't settle.", "The gradient at Cu didn't settle, since its Vzz of about +0.11 changes by 0.25 on a coarser mesh of k-points.", "Vzz at other sites: Mg −1.26, In +3.23 (with η = 0.96, so of unsure sign).", "At another element's site that isn't called unsure, a coarser mesh of k-points may change the gradient by up to a quarter, or by 0.04 × 10²¹ V/m² where it is small."]}, "run_times": {"this_property": ["r²SCAN single point with electric field gradients (12 atoms, 800 k-points): 12 s on 16 vCPUs (AMD EPYC).", "r²SCAN single point with electric field gradients (12 atoms, 7×7×7 k-mesh): 30 s on 4 vCPUs (AMD EPYC).", "Together these used 5.2 vCPU-minutes."]}}